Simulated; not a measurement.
{"formula": "La7ScAl8O24", "space_group": "Pm-3m", "property": "infrared spectrum", "method": {"name": "r²SCAN, from the harmonic vibrations at Γ and the Born charges", "program": "dft", "known_error": "In our tests of r²SCAN on 200 measured infrared and Raman lines of 41 crystals, half of the frequencies were within 1.6% and nine in ten within 7%, soft ones worst, but no intensity was compared with a measurement."}, "notes": ["Only a few kinds of bond are examined in naming a mode's motion, so it may also stretch others.", "The lines are at their harmonic, transverse frequencies, and a negative one is imaginary. Stability away from Γ wasn't calculated. Intensities are areas, averaged over directions and for a mole of the formula as it's written. A relative one has the largest as 100, and is null where symmetry forbids the line. Only the main shares of the kinetic energy are given.", "The remaining notes are on the crystal's structure and ground state.", "The gap in r²SCAN is typically 20 to 30% too narrow, by our tests."], "caution": "Some of these results are doubtful; see the notes after them.", "values": {"infrared_active_lines": 13, "strongest_line_cm-1": null, "as_calculated_for_the_unstable_structure": {"strongest_line_cm-1": 431, "its_intensity_km_per_mol": 16985, "total_intensity_km_per_mol": 38395, "highest_polar_longitudinal_frequency_cm-1": 772, "lines": [{"frequency_cm-1": -188, "symmetry": "T1u", "relative_intensity": 33, "raman_active": false, "kinetic_energy": "Sc 75%, O 19%"}, {"frequency_cm-1": -179, "symmetry": "T2u", "relative_intensity": null, "raman_active": false, "kinetic_energy": "O 99%"}, {"frequency_cm-1": -145, "symmetry": "Eg", "relative_intensity": null, "raman_active": true, "kinetic_energy": "O 100%"}, {"frequency_cm-1": 94, "symmetry": "A2g", "relative_intensity": null, "raman_active": false, "kinetic_energy": "O 100%"}, {"frequency_cm-1": 95, "symmetry": "T1u", "relative_intensity": 0, "raman_active": false, "kinetic_energy": "La 100%"}, {"frequency_cm-1": 100, "symmetry": "T2u", "relative_intensity": null, "raman_active": false, "kinetic_energy": "La 99%"}, {"frequency_cm-1": 111, "symmetry": "T1u", "relative_intensity": 4, "raman_active": false, "kinetic_energy": "La 96%"}, {"frequency_cm-1": 136, "symmetry": "T2u", "relative_intensity": null, "raman_active": false, "kinetic_energy": "La 95%"}, {"frequency_cm-1": 137, "symmetry": "T1u", "relative_intensity": 4, "raman_active": false, "kinetic_energy": "La 94%"}, {"frequency_cm-1": 160, "symmetry": "T1u", "relative_intensity": 54, "raman_active": false, "kinetic_energy": "La 49%, O 37%"}, {"frequency_cm-1": 193, "symmetry": "T2g", "relative_intensity": null, "raman_active": true, "kinetic_energy": "O 79%, Al 21%"}, {"frequency_cm-1": 211, "symmetry": "T1u", "relative_intensity": 0, "raman_active": false, "kinetic_energy": "La 90%"}, {"frequency_cm-1": 240, "symmetry": "T1g", "relative_intensity": null, "raman_active": false, "kinetic_energy": "O 71%, Al 29%"}, {"frequency_cm-1": 274, "symmetry": "T2u", "relative_intensity": null, "raman_active": false, "kinetic_energy": "O 95%"}, {"frequency_cm-1": 310, "symmetry": "T2u", "relative_intensity": null, "raman_active": false, "kinetic_energy": "O 89%"}, {"frequency_cm-1": 328, "symmetry": "T1u", "relative_intensity": 2, "raman_active": false, "kinetic_energy": "O 74%, Al 20%"}, {"frequency_cm-1": 339, "symmetry": "Eg", "relative_intensity": null, "raman_active": true, "kinetic_energy": "O 88%"}, {"frequency_cm-1": 344, "symmetry": "T2u", "relative_intensity": null, "raman_active": false, "kinetic_energy": "O 98%"}, {"frequency_cm-1": 349, "symmetry": "T1u", "relative_intensity": 0, "raman_active": false, "kinetic_energy": "O 96%"}, {"frequency_cm-1": 351, "symmetry": "T2g", "relative_intensity": null, "raman_active": true, "kinetic_energy": "O 88%"}, {"frequency_cm-1": 352, "symmetry": "A2g", "relative_intensity": null, "raman_active": false, "kinetic_energy": "O 100%"}, {"frequency_cm-1": 352, "symmetry": "A1g", "relative_intensity": null, "raman_active": true, "kinetic_energy": "Al 51%, O 49%"}, {"frequency_cm-1": 359, "symmetry": "A2u", "relative_intensity": null, "raman_active": false, "kinetic_energy": "Al 87%"}, {"frequency_cm-1": 369, "symmetry": "Eu", "relative_intensity": null, "raman_active": false, "kinetic_energy": "Al 86%"}, {"frequency_cm-1": 373, "symmetry": "Eg", "relative_intensity": null, "raman_active": true, "kinetic_energy": "O 59%, Al 41%"}, {"frequency_cm-1": 379, "symmetry": "T1g", "relative_intensity": null, "raman_active": false, "kinetic_energy": "O 100%"}, {"frequency_cm-1": 414, "symmetry": "T2g", "relative_intensity": null, "raman_active": true, "kinetic_energy": "Al 55%, O 45%"}, {"frequency_cm-1": 421, "symmetry": "T1g", "relative_intensity": null, "raman_active": false, "kinetic_energy": "Al 58%, O 42%"}, {"frequency_cm-1": 431, "symmetry": "T1u", "relative_intensity": 100, "raman_active": false, "kinetic_energy": "Al 64%, O 34%"}, {"frequency_cm-1": 479, "symmetry": "T1u", "relative_intensity": 1, "raman_active": false, "kinetic_energy": "O 97%"}, {"frequency_cm-1": 499, "symmetry": "Eu", "relative_intensity": null, "raman_active": false, "kinetic_energy": "O 100%", "motion": "stretches Al–O"}, {"frequency_cm-1": 510, "symmetry": "T1g", "relative_intensity": null, "raman_active": false, "kinetic_energy": "O 99%", "motion": "stretches Al–O"}, {"frequency_cm-1": 510, "symmetry": "T2g", "relative_intensity": null, "raman_active": true, "kinetic_energy": "Al 100%", "motion": "stretches Al–O"}, {"frequency_cm-1": 526, "symmetry": "A1g", "relative_intensity": null, "raman_active": true, "kinetic_energy": "O 98%"}, {"frequency_cm-1": 542, "symmetry": "Eg", "relative_intensity": null, "raman_active": true, "kinetic_energy": "O 100%"}, {"frequency_cm-1": 545, "symmetry": "T2u", "relative_intensity": null, "raman_active": false, "kinetic_energy": "Al 78%, O 17%", "motion": "stretches Al–O"}, {"frequency_cm-1": 551, "symmetry": "T1u", "relative_intensity": 0, "raman_active": false, "kinetic_energy": "Al 72%, O 21%", "motion": "stretches Al–O"}, {"frequency_cm-1": 631, "symmetry": "A1g", "relative_intensity": null, "raman_active": true, "kinetic_energy": "O 54%, Al 46%"}, {"frequency_cm-1": 637, "symmetry": "Eg", "relative_intensity": null, "raman_active": true, "kinetic_energy": "O 54%, Al 46%"}, {"frequency_cm-1": 660, "symmetry": "T1u", "relative_intensity": 12, "raman_active": false, "kinetic_energy": "O 95%", "motion": "stretches Al–O"}, {"frequency_cm-1": 669, "symmetry": "A2u", "relative_intensity": null, "raman_active": false, "kinetic_energy": "O 89%", "motion": "stretches Al–O"}, {"frequency_cm-1": 671, "symmetry": "T2g", "relative_intensity": null, "raman_active": true, "kinetic_energy": "O 91%", "motion": "stretches Al–O"}, {"frequency_cm-1": 672, "symmetry": "Eu", "relative_intensity": null, "raman_active": false, "kinetic_energy": "O 86%", "motion": "stretches Al–O"}, {"frequency_cm-1": 682, "symmetry": "T1g", "relative_intensity": null, "raman_active": false, "kinetic_energy": "O 88%", "motion": "stretches Al–O"}, {"frequency_cm-1": 723, "symmetry": "T1u", "relative_intensity": 15, "raman_active": false, "kinetic_energy": "O 93%", "motion": "stretches Al–O"}, {"frequency_cm-1": 771, "symmetry": "T2g", "relative_intensity": null, "raman_active": true, "kinetic_energy": "O 98%", "motion": "stretches Al–O"}, {"frequency_cm-1": 813, "symmetry": "A2u", "relative_intensity": null, "raman_active": false, "kinetic_energy": "O 99%", "motion": "stretches Al–O"}]}}, "structure": {"cell": {"a": 7.533}, "sites": [["La", "1a", 0, 0, 0], ["La", "3c", 0, 0.5, 0.5], ["La", "3d", 0.5, 0, 0], ["Sc", "1b", 0.5, 0.5, 0.5], ["Al", "8g", 0.2524, 0.2524, 0.2524], ["O", "12i", 0, 0.2511, 0.2511], ["O", "12j", 0.5, 0.2544, 0.2544]], "relaxed_in": "r²SCAN", "starting_structure": "a calculated one from the Materials Project"}, "ground_state": {"method": "r²SCAN", "program": "dft", "energy_above_hull_meV_per_atom": 65, "magnetic_order": "none"}, "notes_on_the_results": {"notes": ["By symmetry, the optical modes are 3A1g + 5Eg + 6T2g, seen in Raman spectra alone; 13T1u, seen in infrared spectra alone; and 2A2g + 3A2u + 3Eu + 5T1g + 7T2u, seen in neither.", "No line or strength counts as a value, since the structure is unstable.", "The Born charges, as means over directions and each element's atoms, are 4.49 for La, 4.59 for Sc, 2.90 for Al and −2.47 for O.", "An imaginary frequency means that in r²SCAN the crystal would distort along that vibration. Moving the atoms along the vibration at 188i cm⁻¹ would lower the space group to P4mm, R3m or Amm2, or further, depending on how its components are combined."]}, "run_times": {"this_property": ["r²SCAN DFPT Γ-point phonons, permittivity and Born charges with their ground state (40 atoms, 3×3×3 k-mesh, further k-points of its own for the field's response): 69 s on 16 vCPUs (Intel Xeon)."]}}